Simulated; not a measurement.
{"material": "amorphous Ta₀.₈Nb₀.₂O₁.₅₂N₀.₆₅ on monolayer MoS₂", "family": "amorphous insulators on monolayer channels", "design": {"channel": "MoS2", "host": "Ta", "guest": "Nb", "share": 0.2, "nitrogen": 0.3}, "what": "one periodic stack of amorphous Ta₀.₈Nb₀.₂O₁.₅₂N₀.₆₅ and monolayer MoS₂, with two interfaces", "formula": "Mo12Nb7Ta28H8N23O57S24", "method": "A stack is periodic, with one perfect trigonal prismatic sheet of 12 formula units between the two faces of a film of the insulator. The film was melted and quenched alone by the learned potential PET-MAD, with every mass set to 25 u, and four hydrogens on each face, which extra anions balance (two H₂O in an oxide). Restraints kept it within 21 Å, the anions apart, and each hydrogen on an anion near its face. That potential, with D3's dispersion, laid the sheet on the film and set the stack's height. Then r²SCAN+rVV10 relaxed its atoms for up to about eight steps at Γ, and r²SCAN at one other k-point lined up the sheet and the film's middle by the potentials at their atoms. The insulator's edges are medians over 6 cells of the glass alone, which PET-MAD quenched and r²SCAN relaxed. They are from PBE0 with 1/ε∞ of exact exchange, in one snapshot of PET-MAD's zero-point and 300 K vibrations. The sheet is cut from the 2H crystal, as r²SCAN+rVV10 relaxes that. Its edges are the free sheet's in HSE06, each moved as spin–orbit coupling moves r²SCAN's. The code is our DFT code, but for the crystal, the spin–orbit shifts and the glass's ε∞, which are VASP's.", "check_against_measurements": {"summary": "This method failed its check, against 20 barriers for holes by photoemission on MoS₂ and WS₂ of one or more layers. A change of insulator was 1.31 eV off (root mean square), where 0.5 was allowed and predicting no change gives 1.28. The values were 1.0 eV off, and the worst, one each of TiO₂ and ZnO, 2.5 eV. Three changes of channel on silica were 0.95 eV off, against 0.57. Six conduction edges by internal photoemission were from 0.4 eV too low to 1.4 eV too high. These figures are from before hydrogen was tethered to the anions in the melt. The channel's gap, which the barrier for electrons subtracts, is unchecked, as are the density, the permittivity and the bonds.", "properties": {}}, "caveats": ["The barriers rest on the dipoles of the film's faces, which the potential and the assumed amount of hydrogen set, and the standard errors leave that out. The potential feels no long-range field, and nothing keeps a film unpolarised. So a stack's barriers are for the film's middle, between faces whose own can differ by 2 eV. An insulator that is grown on a sheet may meet it quite differently, and its screening of the sheet's gap isn't included.", "A stack has a gap if r²SCAN gives it over 0.3 eV at its one k-point. The others are averaged in, and the mean is unsound if they are the majority.", "By our own rule, a cell is partly crystallised if its cations' strongest Bragg peak is over half a perfect crystal's. Glassy ones have 0.15 to 0.4 of it, and some lie between.", "The hybrid's gaps of these glasses can miss those of real films by about 2 eV either way. Silica's is 9.9 eV against a measured 8.9 (Afanas'ev and Stesmans, 2000).", "The quick quench leaves defects in some films, such as molecules of water, or silicon with under four anions."], "this_stack": {"electron_barrier_ev": 0.618, "hole_barrier_ev": 0.936, "r2scan_gap_at_one_k_point_ev": 2.11}, "mean_of_all_stacks": {"electron_barrier_ev": 0.465, "hole_barrier_ev": 1.091, "percent_with_a_gap": 100.0}, "partly_crystallised": false, "strongest_bragg_peak_of_the_cations": 0.229, "closest_pair_across_without_hydrogen": {"atoms": "S–O", "angstrom": 3.01}, "hydrogens_on_no_anion": 0, "oxygens_with_two_or_more_hydrogens": 0, "quench_ps": 14.4, "structure_from_learned_potential": {"lattice_angstrom": [[11.0, 0.0, 0.0], [-5.5, 9.526, 0.0], [0.0, 0.0, 26.44]], "sites_fractional": [["Mo", 0.1784, 0.6768, 0.0586], ["S", 0.8449, 0.3416, 0.9996], ["S", 0.8444, 0.342, 0.1171], ["Mo", 0.3447, 0.0082, 0.0581], ["S", 0.0115, 0.6754, 0.9996], ["S", 0.0107, 0.6749, 0.1172], ["Mo", 0.178, 0.1742, 0.0584], ["S", 0.8447, 0.8417, 0.9999], ["S", 0.8444, 0.8412, 0.1174], ["Mo", 0.3455, 0.509, 0.0583], ["S", 0.0106, 0.1731, 0.0003], ["S", 0.011, 0.1744, 0.1173], ["Mo", 0.5113, 0.8419, 0.0585], ["S", 0.1791, 0.5103, 0.0003], ["S", 0.1781, 0.5104, 0.1167], ["Mo", 0.5122, 0.342, 0.0577], ["S", 0.1777, 0.0077, 0.9995], ["S", 0.1787, 0.0084, 0.117], ["Mo", 0.6783, 0.6749, 0.0584], ["S", 0.3444, 0.3418, 0.9993], ["S", 0.3465, 0.3416, 0.1165], ["Mo", 0.8441, 0.0073, 0.0588], ["S", 0.5117, 0.6757, 0.9996], ["S", 0.5117, 0.6756, 0.1172], ["Mo", 0.6779, 0.1748, 0.0583], ["S", 0.345, 0.8418, 0.9994], ["S", 0.3452, 0.8432, 0.1172], ["Mo", 0.8446, 0.5084, 0.0582], ["S", 0.5113, 0.1745, 0.9991], ["S", 0.5111, 0.1757, 0.1167], ["Mo", 0.0111, 0.8414, 0.0585], ["S", 0.6788, 0.5093, 0.9993], ["S", 0.6778, 0.508, 0.1167], ["Mo", 0.0111, 0.3413, 0.0586], ["S", 0.678, 0.0078, 0.9998], ["S", 0.6776, 0.0086, 0.1173], ["O", 0.4759, 0.7277, 0.329], ["Nb", 0.2641, 0.3462, 0.755], ["Ta", 0.7586, 0.7732, 0.5171], ["O", 0.646, 0.8445, 0.6525], ["O", 0.8926, 0.6479, 0.3754], ["O", 0.6239, 0.9922, 0.5655], ["O", 0.0554, 0.3455, 0.9059], ["O", 0.8657, 0.1496, 0.6215], ["N", 0.2223, 0.0484, 0.4924], ["O", 0.3996, 0.3821, 0.5105], ["N", 0.3676, 0.541, 0.4275], ["Nb", 0.6495, 0.6835, 0.621], ["N", 0.0896, 0.9337, 0.7989], ["Ta", 0.3143, 0.5959, 0.3655], ["N", 0.5837, 0.6457, 0.5501], ["O", 0.0779, 0.4214, 0.6474], ["O", 0.1006, 0.9002, 0.5789], ["Nb", 0.1048, 0.0665, 0.4406], ["Ta", 0.1622, 0.5916, 0.5895], ["O", 0.731, 0.8353, 0.3734], ["O", 0.0642, 0.1361, 0.2931], ["O", 0.1921, 0.3329, 0.8191], ["N", 0.8259, 0.2447, 0.5067], ["Ta", 0.2941, 0.0173, 0.8094], ["O", 0.5105, 0.0893, 0.5001], ["Ta", 0.0257, 0.3294, 0.4938], ["O", 0.4304, 0.1965, 0.6756], ["N", 0.0907, 0.2143, 0.716], ["Ta", 0.45, 0.2317, 0.3683], ["O", 0.8856, 0.3729, 0.3533], ["O", 0.4821, 0.287, 0.4454], ["N", 0.3375, 0.9, 0.8492], ["O", 0.9169, 0.4417, 0.8486], ["O", 0.65, 0.4114, 0.6957], ["O", 0.026, 0.4207, 0.7697], ["O", 0.7911, 0.5664, 0.7857], ["O", 0.7283, 0.9162, 0.4946], ["O", 0.464, 0.4111, 0.7575], ["N", 0.1698, 0.9551, 0.6793], ["Ta", 0.0745, 0.018, 0.7321], ["O", 0.1402, 0.7976, 0.4448], ["O", 0.0084, 0.9451, 0.3719], ["O", 0.6669, 0.2272, 0.628], ["O", 0.1955, 0.8871, 0.3316], ["O", 0.6217, 0.274, 0.3411], ["O", 0.3515, 0.1715, 0.3036], ["O", 0.199, 0.3671, 0.2116], ["O", 0.5025, 0.4321, 0.3739], ["O", 0.864, 0.9574, 0.7548], ["Ta", 0.3591, 0.7763, 0.8066], ["N", 0.0526, 0.1912, 0.4625], ["O", 0.6817, 0.6471, 0.4489], ["O", 0.672, 0.273, 0.7738], ["Ta", 0.4105, 0.1845, 0.5093], ["Ta", 0.5556, 0.319, 0.6261], ["O", 0.2152, 0.2887, 0.6083], ["O", 0.8223, 0.4641, 0.4501], ["O", 0.055, 0.4638, 0.4464], ["Nb", 0.1, 0.4373, 0.8422], ["O", 0.6475, 0.3804, 0.5513], ["O", 0.3457, 0.6077, 0.5974], ["Ta", 0.0803, 0.8161, 0.5142], ["O", 0.4555, 0.9513, 0.6488], ["Ta", 0.0494, 0.231, 0.647], ["Ta", 0.8234, 0.4639, 0.5212], ["N", 0.2591, 0.6084, 0.8461], ["Ta", 0.6055, 0.905, 0.3667], ["N", 0.8082, 0.6552, 0.6379], ["Ta", 0.2643, 0.8476, 0.3909], ["O", 0.6555, 0.2429, 0.2408], ["Ta", 0.126, 0.5618, 0.7079], ["O", 0.4018, 0.0484, 0.3935], ["O", 0.6596, 0.0286, 0.4242], ["N", 0.2145, 0.4352, 0.3226], ["O", 0.2355, 0.16, 0.3858], ["O", 0.4046, 0.1996, 0.5806], ["O", 0.8342, 0.8482, 0.5817], ["N", 0.2388, 0.7361, 0.7468], ["O", 0.9309, 0.5324, 0.7165], ["Nb", 0.8468, 0.4305, 0.7835], ["O", 0.9228, 0.2961, 0.2656], ["Ta", 0.6725, 0.0616, 0.4967], ["O", 0.9442, 0.7971, 0.7144], ["Ta", 0.3022, 0.8951, 0.6924], ["Ta", 0.4933, 0.4831, 0.4416], ["O", 0.1818, 0.7262, 0.5397], ["N", 0.8907, 0.6647, 0.5249], ["N", 0.4437, 0.2167, 0.8327], ["Ta", 0.9656, 0.522, 0.3948], ["N", 0.0891, 0.934, 0.2496], ["Ta", 0.8537, 0.7815, 0.4024], ["N", 0.6706, 0.043, 0.316], ["Ta", 0.9855, 0.852, 0.6368], ["Nb", 0.7446, 0.2309, 0.3009], ["N", 0.1613, 0.6409, 0.3693], ["Ta", 0.7822, 0.6134, 0.7137], ["Ta", 0.6596, 0.0526, 0.6331], ["O", 0.6562, 0.6831, 0.716], ["O", 0.9702, 0.4775, 0.5629], ["O", 0.2677, 0.505, 0.7211], ["O", 0.4175, 0.818, 0.4028], ["Ta", 0.4917, 0.2539, 0.7442], ["Ta", 0.6866, 0.8818, 0.7298], ["O", 0.547, 0.8259, 0.7813], ["O", 0.1721, 0.4298, 0.5415], ["N", 0.2696, 0.1634, 0.7564], ["Nb", 0.1024, 0.3155, 0.2741], ["N", 0.4026, 0.0236, 0.7507], ["N", 0.5055, 0.475, 0.6257], ["O", 0.6944, 0.0468, 0.7072], ["O", 0.9738, 0.0079, 0.6576], ["N", 0.1695, 0.6941, 0.6498], ["N", 0.9434, 0.8716, 0.4658], ["Ta", 0.1573, 0.0352, 0.314], ["Ta", 0.3681, 0.455, 0.5742], ["H", 0.2673, 0.4543, 0.1966], ["H", 0.0434, 0.9577, 0.2211], ["H", 0.1016, 0.8521, 0.2399], ["H", 0.56, 0.2241, 0.2412], ["H", 0.4166, 0.2874, 0.8449], ["H", 0.523, 0.2237, 0.8544], ["H", 0.9689, 0.3128, 0.9243], ["H", 0.01, 0.8391, 0.8104]]}, "structure_after_r2scan": {"lattice_angstrom": [[11.0, 0.0, 0.0], [-5.5, 9.526, 0.0], [0.0, 0.0, 26.44]], "sites_fractional": [["Mo", 0.2077, 0.7071, 0.0657], ["S", 0.8744, 0.3728, 0.0068], ["S", 0.8739, 0.3731, 0.1249], ["Mo", 0.374, 0.0397, 0.0653], ["S", 0.041, 0.7067, 0.0066], ["S", 0.0407, 0.7065, 0.1248], ["Mo", 0.2074, 0.2062, 0.0657], ["S", 0.8738, 0.8729, 0.0068], ["S", 0.8739, 0.8727, 0.1249], ["Mo", 0.3741, 0.54, 0.0658], ["S", 0.04, 0.2054, 0.0072], ["S", 0.0399, 0.2053, 0.1248], ["Mo", 0.5406, 0.8731, 0.0658], ["S", 0.2079, 0.5406, 0.007], ["S", 0.2076, 0.5411, 0.1246], ["Mo", 0.5413, 0.3731, 0.065], ["S", 0.207, 0.0397, 0.0065], ["S", 0.208, 0.04, 0.1247], ["Mo", 0.7073, 0.7061, 0.0658], ["S", 0.3735, 0.3731, 0.0064], ["S", 0.3757, 0.3729, 0.1241], ["Mo", 0.8733, 0.0391, 0.0659], ["S", 0.5407, 0.7065, 0.0067], ["S", 0.5407, 0.7064, 0.1249], ["Mo", 0.7074, 0.2062, 0.0658], ["S", 0.3743, 0.8729, 0.0064], ["S", 0.3742, 0.8738, 0.1248], ["Mo", 0.8743, 0.5398, 0.0656], ["S", 0.5412, 0.2061, 0.0062], ["S", 0.5402, 0.2064, 0.1242], ["Mo", 0.0408, 0.8732, 0.0657], ["S", 0.7082, 0.5404, 0.0064], ["S", 0.7072, 0.539, 0.1246], ["Mo", 0.0411, 0.3733, 0.066], ["S", 0.7073, 0.0395, 0.0067], ["S", 0.707, 0.0399, 0.1251], ["O", 0.462, 0.7117, 0.3266], ["Nb", 0.2577, 0.3394, 0.7519], ["Ta", 0.7471, 0.7607, 0.5151], ["O", 0.6361, 0.835, 0.6502], ["O", 0.8844, 0.6376, 0.373], ["O", 0.6126, 0.9785, 0.5627], ["O", 0.0812, 0.3812, 0.908], ["O", 0.8596, 0.1427, 0.6156], ["N", 0.2097, 0.0345, 0.4904], ["O", 0.3913, 0.3686, 0.5082], ["N", 0.359, 0.5319, 0.4274], ["Nb", 0.6384, 0.6719, 0.6196], ["N", 0.0788, 0.9333, 0.7967], ["Ta", 0.3034, 0.5837, 0.3652], ["N", 0.5692, 0.6309, 0.5475], ["O", 0.0716, 0.4154, 0.6433], ["O", 0.0901, 0.8906, 0.5766], ["Nb", 0.0906, 0.0549, 0.4398], ["Ta", 0.1579, 0.5836, 0.5866], ["O", 0.7185, 0.8206, 0.3709], ["O", 0.054, 0.1266, 0.2911], ["O", 0.1859, 0.3285, 0.8162], ["N", 0.8097, 0.2333, 0.5035], ["Ta", 0.2828, 0.0128, 0.8082], ["O", 0.4976, 0.076, 0.498], ["Ta", 0.013, 0.3199, 0.4943], ["O", 0.4275, 0.1812, 0.6742], ["N", 0.0855, 0.2089, 0.7118], ["Ta", 0.4386, 0.2192, 0.3662], ["O", 0.8725, 0.3612, 0.3503], ["O", 0.4708, 0.2738, 0.4432], ["N", 0.3183, 0.8918, 0.8476], ["O", 0.9126, 0.434, 0.8453], ["O", 0.6409, 0.4037, 0.6928], ["O", 0.0196, 0.4142, 0.7666], ["O", 0.7826, 0.5553, 0.7838], ["O", 0.7147, 0.9012, 0.4922], ["O", 0.4588, 0.405, 0.7544], ["N", 0.1602, 0.9497, 0.6761], ["Ta", 0.0669, 0.0121, 0.7289], ["O", 0.1293, 0.7855, 0.4426], ["O", 0.9963, 0.9349, 0.3711], ["O", 0.6613, 0.2199, 0.6256], ["O", 0.1828, 0.8752, 0.329], ["O", 0.6087, 0.2562, 0.3397], ["O", 0.338, 0.1574, 0.3025], ["O", 0.214, 0.3751, 0.2154], ["O", 0.4903, 0.4191, 0.372], ["O", 0.8577, 0.9513, 0.7509], ["Ta", 0.3562, 0.7873, 0.7998], ["N", 0.0374, 0.1772, 0.465], ["O", 0.6728, 0.6339, 0.4472], ["O", 0.6634, 0.2625, 0.7702], ["Ta", 0.3975, 0.1709, 0.5071], ["Ta", 0.5478, 0.3099, 0.624], ["O", 0.2072, 0.2794, 0.6048], ["O", 0.8101, 0.4544, 0.4476], ["O", 0.041, 0.4434, 0.4428], ["Nb", 0.1031, 0.4405, 0.8395], ["O", 0.6431, 0.3767, 0.5518], ["O", 0.3423, 0.6063, 0.5948], ["Ta", 0.0734, 0.8072, 0.512], ["O", 0.4498, 0.9444, 0.647], ["Ta", 0.043, 0.2222, 0.6427], ["Ta", 0.8145, 0.4537, 0.5186], ["N", 0.2597, 0.6111, 0.8355], ["Ta", 0.5933, 0.8902, 0.3637], ["N", 0.7968, 0.6456, 0.6362], ["Ta", 0.2517, 0.835, 0.3881], ["O", 0.6417, 0.2308, 0.239], ["Ta", 0.1164, 0.5508, 0.705], ["O", 0.3871, 0.0353, 0.3924], ["O", 0.6463, 0.0125, 0.4213], ["N", 0.1992, 0.417, 0.3253], ["O", 0.2217, 0.1498, 0.3848], ["O", 0.3978, 0.187, 0.5786], ["O", 0.8207, 0.8348, 0.5795], ["N", 0.2289, 0.7278, 0.7411], ["O", 0.9208, 0.5229, 0.7139], ["Nb", 0.8402, 0.4196, 0.7808], ["O", 0.9145, 0.2857, 0.263], ["Ta", 0.6593, 0.0481, 0.4937], ["O", 0.9356, 0.7877, 0.7118], ["Ta", 0.2909, 0.886, 0.6879], ["Ta", 0.4837, 0.4704, 0.4399], ["O", 0.1755, 0.7188, 0.5368], ["N", 0.8821, 0.6545, 0.5236], ["N", 0.4394, 0.2126, 0.829], ["Ta", 0.9536, 0.5087, 0.3924], ["N", 0.0645, 0.9167, 0.2507], ["Ta", 0.8418, 0.7684, 0.4006], ["N", 0.6616, 0.0313, 0.3133], ["Ta", 0.9757, 0.8437, 0.6343], ["Nb", 0.7349, 0.2193, 0.2977], ["N", 0.149, 0.6279, 0.3671], ["Ta", 0.774, 0.6049, 0.7129], ["Ta", 0.6542, 0.0456, 0.6295], ["O", 0.6494, 0.6762, 0.714], ["O", 0.9685, 0.4625, 0.5546], ["O", 0.2594, 0.4971, 0.7182], ["O", 0.405, 0.805, 0.3998], ["Ta", 0.4853, 0.2477, 0.7418], ["Ta", 0.68, 0.8764, 0.7264], ["O", 0.5444, 0.8301, 0.7784], ["O", 0.1716, 0.4253, 0.5389], ["N", 0.2631, 0.1567, 0.7528], ["Nb", 0.0952, 0.3076, 0.2731], ["N", 0.3857, 0.0007, 0.7507], ["N", 0.4914, 0.463, 0.6245], ["O", 0.6947, 0.0439, 0.7029], ["O", 0.9627, 0.9997, 0.654], ["N", 0.1595, 0.6866, 0.6461], ["N", 0.931, 0.8588, 0.4641], ["Ta", 0.1428, 0.0236, 0.3138], ["Ta", 0.3634, 0.4523, 0.5701], ["H", 0.3123, 0.4451, 0.2169], ["H", 0.0124, 0.9386, 0.224], ["H", 0.0736, 0.8329, 0.2406], ["H", 0.543, 0.2015, 0.2385], ["H", 0.417, 0.2875, 0.8401], ["H", 0.519, 0.2198, 0.8506], ["H", 0.9941, 0.3225, 0.9255], ["H", 0.9997, 0.8383, 0.8082]]}, "definitions": "The barrier for holes is the channel's valence edge less the insulator's, and that for electrons is the insulator's conduction edge less the channel's. By our own rule, the glass's valence edge passes over one filled level for every 20 anions, which in oxides usually puts it 0.2 to 0.7 eV under the highest, and with nitrogen can put it further. Its conduction edge passes over up to as many empty levels that are spread over fewer than ten atoms.", "run_times": ["r²SCAN and HSE06 on the channel in our DFT code, 2 runs (3 to 12 atoms): 8 to 30 s each on 16 vCPUs (AMD EPYC, Intel Xeon).", "melt, quench and vibrations of the glass with PET-MAD, 6 runs (95 atoms): 1,629 to 1,989 s each on 4 vCPUs (AMD EPYC).", "r²SCAN relaxation of the glass in our DFT code, 6 runs (95 atoms): 158 to 408 s each on 16 vCPUs (AMD EPYC, Intel Xeon).", "levels of the glass in our DFT code, once with HSE06 and twice with dielectric-dependent PBE0, 6 runs (95 atoms): 181 to 330 s each on 16 vCPUs (AMD EPYC, Intel Xeon).", "melt and quench of the film with PET-MAD, 16 runs (123 atoms): 749 to 2,502 s each on 4 vCPUs (AMD EPYC, Intel Xeon).", "relaxation of the sheet on the film with PET-MAD and D3, 16 runs (159 atoms): 162 to 1,075 s each on 4 vCPUs (AMD EPYC, Intel Xeon).", "r²SCAN+rVV10 relaxation of the stack in our DFT code, 16 runs (159 atoms): 79 to 148 s each on 16 vCPUs (AMD EPYC, Intel Xeon)."]}